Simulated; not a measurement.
{"formula": "CaRh2Al", "space_group": "P4/mmm", "property": "optical response and colour of a metal", "method": {"name": "r²SCAN", "program": "dft", "known_error": "In our tests on 21 metals, its reflectance near 633 nm missed the measured one by 4 percentage points in the median, but by 19 to 28 in copper, TiN and AuAl₂, and in an earlier test by 38 in VN."}, "notes": ["The spectrum is that of independent particles, without local fields or spin–orbit coupling. The free electrons' damping isn't calculated, but taken as 0.1 eV. The transitions between bands are smeared by 0.1 eV, and their lifetimes, which would smooth peaks and dips, are left out.", "A reflectance is a flat surface's at normal incidence, and the colour is that of its mirror reflection in daylight. They and ε are means over polarisations. The film is free-standing and has that mean ε, and the sunlight is AM1.5G. The sphere is far smaller than the wavelength, and a value for a range is a mean over photon energy.", "The lowest plasmon is taken as the first energy at which ε₁ rises through zero with an ε₂ under 2, or under 5 if that zero is sharp. The strongest peak of energy loss can lie far higher. Over 8 eV ε₁ often grazes zero, so the plasmon can be many eV wide, and another zero could have counted. Its energy hasn't been tested against measurement."], "structure": {"cell": {"a": 3.109, "c": 6.69}, "sites": [["Ca", "1a", 0, 0, 0], ["Rh", "2h", 0.5, 0.5, 0.2927], ["Al", "1b", 0, 0, 0.5]], "relaxed_in": "r²SCAN", "starting_structure": "a calculated one from the Alexandria database"}, "values": {"unscreened_plasma_energy_of_free_electrons_eV": 5.29, "least_unscreened_plasma_energy_over_polarisations_eV": 5.16, "polarisation_of_plasmon_and_onset": "none, as they are those of the mean ε", "lowest_plasmon_eV": 14.28, "interband_onset_eV": null, "reflectance_percent": {"450 nm": 49, "550 nm": 58, "633 nm": 60, "650 nm": 59}, "permittivity_at_633_nm": {"ε1": -6.0, "ε2": 17}, "interband_ε2": {"0.5 eV": 24, "0.75 eV": 31, "1 eV": 31, "1.25 eV": 28, "1.5 eV": 21, "2 eV": 16, "3 eV": 7.7, "5 eV": 6.7}, "plasmonic_quality_−ε1/ε2_at_633_nm": 0.36, "colour_CIELAB": {"L*": 80, "a*": -1, "b*": 8, "C*": 8}, "sunlight_absorbed_by_an_opaque_piece_percent": 39, "daylight_through_a_10_nm_film_percent": 31, "width_of_hyperbolic_range_eV": 0.0, "absorption_of_a_small_sphere_in_water_um2_per_um3": {"400 to 700 nm": 24, "700 to 1350 nm": 5.7}, "mean_interband_ε2_from_800_to_2500_nm": 28}, "ground_state": {"method": "r²SCAN", "program": "dft", "energy_above_hull_meV_per_atom": 99, "magnetic_order": "none"}, "notes_on_the_results": {"notes": ["The free electrons' plasma energy is 5.29 eV (5.2 across c and 5.5 along c). The mean ε₁ first rises through zero at 3.62 eV, but with an ε₂ of 6.9 that is too damped to count as a plasmon. The lowest zero that is sharp, or has little loss, is the plasmon at 14.28 eV.", "Up to 8 eV, the mean ε₂ of the transitions between bands has local peaks of 32 at 0.9 eV and 6.5 at 6.8 eV. It is already over 1 at 0.3 eV, the lowest energy that is looked at, so no onset is given. A clear window, in which it stays under 1 just above the plasmon, is looked for only where the plasmon lies under 5 eV.", "At 633 nm, depending on the polarisation, it reflects 57% across c and 66% along c, a contrast of 9 points.", "The absorption of a small sphere of it in water has no strong, clear peak between 0.5 and 5 eV, but rises to 64 μm² per μm³ by 5 eV. The sphere's plasmon needs ε₁ near −3.5 and a small ε₂.", "From 3.07 eV to 3.51 eV, ε₁ is negative for one polarisation and positive for another, and that is the widest of several such stretches. But to count as hyperbolic it has to be larger in size than ε₂ in both, and no such range is 0.05 eV wide. Within that stretch it comes nearest at 3.29 eV, where ε is −1.1 + 7.9i across c and 1.0 + 7.4i along c."]}, "run_times": {"this_property": ["r²SCAN single point with independent-particle optics (4 atoms, 968 k-points, 484-point k-mesh for the optics, 60 bands, k·p interpolation between the k-points): 35 s on 4 vCPUs (AMD EPYC)."]}}